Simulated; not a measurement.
{"formula": "NaBrO3", "space_group": "P2_13", "property": "the elastic constants, and the bulk, shear and Young's moduli, in a hybrid", "method": {"name": "small strains in a hybrid, starting from the crystal as relaxed in B3LYP", "program": "dft", "run_in": "B3LYP", "as_run": ["The DFT code strained the relaxed crystal in B3LYP. Its stresses are corrected for a coarse k-mesh by runs of r²SCAN."], "in_general": "The crystal is strained slightly along each independent direction, in the hybrid that relaxed it and its own magnetic order. Each cell's atoms are relaxed on a coarse k-mesh, and r²SCAN's change of stress on a fine one corrects for that, except in a magnetic or correlated insulator, or where a strain nearly closes r²SCAN's gap. The moduli are Hill's means at 0 K. The DFT code relaxes the crystal and each strained cell's atoms, and gives the stresses. Our own scripts combine them and fit the constants."}, "notes": ["The DFT code strained the relaxed crystal in B3LYP. Its stresses are corrected for a coarse k-mesh by runs of r²SCAN."], "values": {"bulk_modulus_in_GPa": 27, "shear_modulus_in_GPa": 16, "Young's_modulus_in_GPa": 41}, "structure": {"cell": {"a": 6.789}, "sites": [["Na", "4a", 0.0784, 0.0784, 0.0784], ["Br", "4a", 0.4057, 0.4057, 0.4057], ["O", "12b", 0.0049, 0.2119, 0.403]], "relaxed_in": "B3LYP", "starting_structure": "a measured one from the Crystallography Open Database"}, "notes_on_the_results": {"notes": ["Elastic constants in GPa (atoms relaxed under strains of about 1%): C₁₁ = 49.3, C₁₂ = 15.4, C₄₄ = 16.2.", "A polycrystal, by Hill's mean: bulk modulus 26.7 GPa, shear modulus 16.5 GPa, Young's modulus 41.0 GPa, Poisson's ratio 0.24.", "Held at the hybrid's lattice and not its own, and with its atoms relaxed, r²SCAN gives a bulk modulus of 23.4 GPa and a shear modulus of 15.8 GPa."]}, "run_times": {"this_calculation": ["r²SCAN relaxation in a fixed cell for the elastic constants (20 atoms, 54 k-points, 5 steps): 65 s on 4 vCPUs (Intel Xeon).", "r²SCAN relaxation in a fixed cell for the elastic constants, 2 runs (20 atoms, 54 k-points, 7 steps): 31 to 32 s each on 16 vCPUs (AMD EPYC).", "B3LYP relaxation in a fixed cell for the elastic constants, 2 runs (20 atoms, 3×3×3 k-mesh): 3.6 min (5 steps) and 7.5 min (6 steps) on 16 vCPUs (AMD EPYC).", "r²SCAN single point for the elastic constants, 4 runs (20 atoms): from 7 s (3×3×3 k-mesh) to 13 s (54 k-points) on 4 vCPUs (AMD EPYC), summing to 40 s.", "Together these used 3.4 vCPU-hours."]}}